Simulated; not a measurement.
{"formula": "GaSb", "crystal": "GaSb", "space_group": "F-43m", "property": "how much a point defect lowers the lattice thermal conductivity", "of": {"defect": "Zn on Ga's site", "site": "4a (0, 0, 0)", "charge": -1, "unpaired_electrons": 0, "guest's_distance_from_that_site_in_r²SCAN_Å": 0.01, "masses_amu": {"Zn": 65.4, "Ga": 69.7}, "1e20_per_cm3_as_percent_of_the_atoms": 0.29}, "series": ["Defects on Ga's site in GaSb, at a charge of −1, as scatterers of heat", "Zn on Ga's site in GaSb, at each charge, as a scatterer of heat", "Zn on Ga's site in different crystals, at a charge of −1, as a scatterer of heat"], "method": {"programs": "VASP 6.6.1 for the forces, phono3py 4.13 for three-phonon scattering and the Boltzmann equation, FourPhonon 1.3 for four-phonon scattering, and our own scripts for the sum over the three lowest branches, isotope scattering (by Tamura's formula), relaxations, force constants and T-matrix", "steps": ["The defect's spin and starting structure were taken from a separate search of ours in VASP, among several structures. By that search's energies in r²SCAN+rVV10, set against HSE06's band edges, this is its stable charge for Fermi levels from 0.02 to 0.88 eV above the valence-band top, in a gap of 0.88 eV.", "It was relaxed in r²SCAN in supercells of 64 and 216 sites, and from r²SCAN's structure in HSE06 and in PBEsol in 64, each at that method's own lattice constants, in a uniform background charge. Since one k-point can distort a defect in the small supercell, r²SCAN relaxed it there with 4 symmetric ones, and the force that one alone then leaves was taken out of the other two methods' relaxations. Its distances and stretching constants are given for the large supercell in r²SCAN, and for the small one in the other two.", "In each of those, force constants were calculated for the guest and its first neighbours, and for any far-moved or spin-bearing atoms and their neighbours, by moves of ±0.02 Å, with symmetry used for equivalent atoms. In r²SCAN's small supercell that was done for the nearest 17 atoms, out to about the second neighbours, and every method takes the outer ones' part from there. HSE06 and PBEsol take the change from the small supercell to the large one from r²SCAN. Further out, to about 12 Å, the change in the force constants comes from the defect's strain and the pure crystal's third-order constants.", "Each phonon's rate of scattering is the T-matrix's, which holds to all orders for one defect in an endless crystal (after Mingo and others, 2010). It's averaged over the defect's orientations, multiplied by the concentration, and added to the phonon's other rates. A rate that is given for a frequency is a weighted mean over the phonons within about 12% of it, each scaled to it as the fourth power (or within about 20% and as the square, for the pure crystal's). So near a sharp resonance it can be far from the rate at that very frequency. Mass and bonds interfere, so their separate parts don't add up to the whole. A resonance here is a frequency at which one scattering channel's phase shift rises through an odd multiple of π/2, where that channel scatters as strongly as it can. It may be sharp or very broad, and is counted only if the shift goes on by at least 0.1π before it falls back. The shifts are found with the crystal's spectrum smoothed over about 0.2% of its highest frequency, so a resonance that needs a sharper feature of that spectrum, such as a flat band's edge, isn't counted. In 200 tests on coarser grids of frequencies and wavevectors, 96% gave the same result within 3%. In the others the lowest resonance moved by up to 60%, or was found on only one grid.", "The pure crystal was relaxed in each method, at 0 K and with no thermal expansion. HSE06's was relaxed in r²SCAN with the hybrid's change in the forces and stress added, as found in a supercell of 64 atoms.", "Its harmonic force constants come from moving each atom by ±0.02 Å, in r²SCAN in a supercell of 216 atoms. HSE06's and PBEsol's are those, plus the method's own difference from r²SCAN in 64 atoms. Each supercell has one k-point, away from Γ, and a cutoff of 420 eV. The host's Ga has its d shell in the PAW core. The dipoles' long-range part has VASP's Born charges in PBEsol, and the electronic permittivity in r²SCAN from our DFT code. It's multiplied by 1.07 in HSE06 and 0.92 in PBEsol, as fitted to their distant force constants.", "Its third- and fourth-order constants were fitted to the forces in small, randomly shaken supercells, in r²SCAN and in PBEsol. HSE06 has no fit of its own. It takes r²SCAN's, with the third order multiplied by 1.07, the ratio of the two methods' cubic forces in one shaken supercell.", "The conductivity is the lattice's alone, with three-phonon, four-phonon and natural isotope scattering, and is a mean over directions unless one is named. Relaxation times were summed over a mesh of 29,791 wavevectors, except in the three lowest branches, which our own script summed over 6,000 distinct ones that crowd towards Γ. There the three- and four-phonon rates are interpolated, with the three-phonon ones near Γ calculated on meshes two and four times as fine. For longer waves than were calculated, both are taken to fall as the square of the frequency. What the full solution of the Boltzmann equation adds to the relaxation times' result was taken from a mesh of 9,261 wavevectors, and the tunnelling between branches was added."], "known_error": "This method missed our pass mark against measurements at 300 K. For 11 impurities that give few free carriers, r²SCAN's added thermal resistivity is typically off by a factor of 1.6, either way, where the mark was 1.5. The worst three are off by 2.5 to 3, and the conductivity itself typically by 22%. Of 21 pairs of their samples that differ clearly, 15 are in the right order. A twelfth impurity gave no result. It's much worse for dopants that give free carriers. For five in Si, 3C-SiC and GaN, the measured added resistivity is typically four times r²SCAN's, and can be far more, probably because the carriers' own scattering is left out. So these values aren't those of a crystal with that many free carriers. The change in the force constants is cut off beyond the nearest atoms, in every method alike. Against r²SCAN's own forces for a frozen sound wave, on ten dopants, that put the bonds' part of the scattering off by about 10% in the middle of the acoustic band, and by a typical factor of 1.5 (2.7 at worst) at the lowest frequencies tested, either way. Against published calculations of 12 defects, r²SCAN's added resistivity is within 40% for nine. For three shallow dopants it's about two to four times smaller than theirs, which we haven't explained."}, "results": {"r²SCAN": {"mean_conductivity_at_300_K_without_free_carriers_W_per_m_K": {"pure": 36.0, "1e17 per cm³": 36.0, "1e18 per cm³": 35.9, "1e19 per cm³": 35.6, "1e20 per cm³": 32.9, "1e21 per cm³": 22.3}, "defects_per_cm3_that_lower_it_by": {"a tenth": 1.2e+20, "half": "over 1e21"}, "with_1e20_defects_per_cm3": {"fall_at_300_K_percent": 8.6, "added_thermal_resistivity_at_300_K_m_K_per_kW": 2.6, "conductivity_at_300_K_with_part_of_the_scattering_W_per_m_K": {"the change of mass alone": 35.9, "the change of the bonds alone": 32.6}, "other_conductivities_W_per_m_K": {"at 200 K": {"pure": 58.8, "with_defects": 51.2}, "at 400 K": {"pure": 25.2, "with_defects": 23.7}, "at 600 K": {"pure": 15.2, "with_defects": 14.6}, "with boundaries that limit free paths to 20 nm, at 300 K": {"pure": 4.6, "with_defects": 4.37}, "with boundaries that limit free paths to 100 nm, at 300 K": {"pure": 11.0, "with_defects": 10.2}, "with boundaries that limit free paths to 1000 nm, at 300 K": {"pure": 23.4, "with_defects": 21.3}}, "below_which_half_of_the_heat_is_carried_by_relaxation_times_at_300_K": {"frequency_THz": {"pure": 1.2}, "free_path_nm": {"pure": 530}}, "mean_scattering_rates_of_phonons_at_300_K_per_ns": {"0.5 THz": {"by_the_defects": 0.0084, "by_their_mass_alone": 7.5e-05, "by_their_bonds_alone": 0.0084, "in_the_pure_crystal": 1.8}, "1 THz": {"by_the_defects": 0.2, "by_their_mass_alone": 0.0018, "by_their_bonds_alone": 0.21, "in_the_pure_crystal": 2.5}, "1.5 THz": {"by_the_defects": 3.1, "by_their_mass_alone": 0.029, "by_their_bonds_alone": 3.7, "in_the_pure_crystal": 15}, "2 THz": {"by_the_defects": 6.3, "by_their_mass_alone": 0.095, "by_their_bonds_alone": 7.2, "in_the_pure_crystal": 44}, "3 THz": {"by_the_defects": 0.44, "by_their_mass_alone": 0.01, "by_their_bonds_alone": 0.39, "in_the_pure_crystal": 50}}}, "lowest_resonance": "none up to 3.3 THz, below which over 90% of the pure crystal's heat is carried", "the_guest's_neighbours": [{"to": "4 Sb", "distance_Å": 2.62, "stretching_constant_eV_per_Å2": 4.4}], "Ga's_neighbours_in_the_pure_crystal": [{"to": "4 Sb", "distance_Å": 2.66, "stretching_constant_eV_per_Å2": 5.1}], "principal_stiffnesses_against_moving_that_atom_alone_eV_per_Å2": {"Zn": [6.1, 6.1, 6.1], "Ga in the pure crystal": [7.9, 7.9, 7.9]}}, "PBEsol": {"mean_conductivity_at_300_K_without_free_carriers_W_per_m_K": {"pure": 29.6, "1e17 per cm³": 29.6, "1e18 per cm³": 29.5, "1e19 per cm³": 29.3, "1e20 per cm³": 27.0, "1e21 per cm³": 18.3}, "defects_per_cm3_that_lower_it_by": {"a tenth": 1.2e+20, "half": "over 1e21"}, "with_1e20_defects_per_cm3": {"fall_at_300_K_percent": 8.7, "added_thermal_resistivity_at_300_K_m_K_per_kW": 3.2, "conductivity_at_300_K_with_part_of_the_scattering_W_per_m_K": {"the change of mass alone": 29.5, "the change of the bonds alone": 26.7}, "other_conductivities_W_per_m_K": {"at 200 K": {"pure": 49.8, "with_defects": 42.9}, "at 400 K": {"pure": 20.4, "with_defects": 19.1}, "at 600 K": {"pure": 11.8, "with_defects": 11.4}, "with boundaries that limit free paths to 20 nm, at 300 K": {"pure": 4.13, "with_defects": 3.94}, "with boundaries that limit free paths to 100 nm, at 300 K": {"pure": 9.46, "with_defects": 8.79}, "with boundaries that limit free paths to 1000 nm, at 300 K": {"pure": 19.6, "with_defects": 17.8}}, "below_which_half_of_the_heat_is_carried_by_relaxation_times_at_300_K": {"frequency_THz": {"pure": 1.2}, "free_path_nm": {"pure": 420}}, "mean_scattering_rates_of_phonons_at_300_K_per_ns": {"0.5 THz": {"by_the_defects": 0.011, "by_their_mass_alone": 9.1e-05, "by_their_bonds_alone": 0.011, "in_the_pure_crystal": 1.9}, "1 THz": {"by_the_defects": 0.34, "by_their_mass_alone": 0.0025, "by_their_bonds_alone": 0.35, "in_the_pure_crystal": 3.7}, "1.5 THz": {"by_the_defects": 5.1, "by_their_mass_alone": 0.056, "by_their_bonds_alone": 5.9, "in_the_pure_crystal": 24}, "2 THz": {"by_the_defects": 5.4, "by_their_mass_alone": 0.073, "by_their_bonds_alone": 6.1, "in_the_pure_crystal": 53}, "3 THz": {"by_the_defects": 0.51, "by_their_mass_alone": 0.011, "by_their_bonds_alone": 0.45, "in_the_pure_crystal": 98}}}, "lowest_resonance": "none up to 2.6 THz, below which over 90% of the pure crystal's heat is carried", "the_guest's_neighbours": [{"to": "4 Sb", "distance_Å": 2.6, "stretching_constant_eV_per_Å2": 4.5}], "Ga's_neighbours_in_the_pure_crystal": [{"to": "4 Sb", "distance_Å": 2.65, "stretching_constant_eV_per_Å2": 5.1}], "principal_stiffnesses_against_moving_that_atom_alone_eV_per_Å2": {"Zn": [6.2, 6.2, 6.2], "Ga in the pure crystal": [7.7, 7.7, 7.7]}}}, "structure": {"host": {"cell_in_Å": {"r²SCAN": {"a": 6.136}, "PBEsol": {"a": 6.127}}, "sites_in_r²SCAN": [["Ga", "4a", 0.0, 0.0, 0.0], ["Sb", "4c", 0.25, 0.25, 0.25]], "starting_structure": "a calculated one from the Materials Project"}, "the_guest's_place_in_r²SCAN_as_fractions_of_the_cell": [0.0, 0.001, 0.999], "nearby_atoms_in_r²SCAN_in_Å_from_the_guest_with_x_along_a_and_y_in_the_plane_of_a_and_b": [["Zn", 0.0, 0.0, 0.0], ["Sb", 1.51, 1.51, 1.52], ["Sb", -1.51, -1.51, 1.52], ["Sb", -1.52, 1.51, -1.5], ["Sb", 1.51, -1.52, -1.5], ["Ga", 3.05, 3.05, 0.04], ["Ga", -0.03, 3.05, -3.05], ["Ga", 3.05, -0.03, -3.05], ["Ga", -3.05, -3.06, 0.04], ["Ga", -3.06, 0.03, -3.05], ["Ga", 3.05, 0.03, 3.06], ["Ga", -0.03, -3.06, 3.06], ["Ga", 3.05, -3.06, -0.02], ["Ga", 0.03, -3.06, -3.05], ["Ga", -3.06, 3.05, -0.02], ["Ga", -3.05, -0.03, 3.06], ["Ga", 0.03, 3.05, 3.06]]}, "notes": {"on all the methods": ["These values are for this defect alone, spread at random, with no clusters or precipitates. The higher concentrations may be far more than the crystal can dissolve.", "A charged defect comes with free carriers or with other defects that balance its charge, and their own scattering is left out, as is any heat that carriers conduct. For a shallow dopant, the free carriers can scatter more than the dopant does.", "The charge's pull on the ions is included only within the supercell. In 16 tests in r²SCAN, carrying it on to 11 Å by Coulomb's law typically raised the added resistivity by about 10% (from −4 to +21%), so it's probably a little low here, unless other charges screen that pull. The rates at the lowest frequencies typically rose by half, and at most nearly threefold, while some others fell. In 56 more tests it moved the lowest resonance by over 10% in about a tenth, and at most by a factor of two.", "Spin–orbit coupling is left out.", "In r²SCAN, the added resistivity at 1e20 per cm³ changes by 1% without the finest mesh of wavevectors, by relaxation times, and by 10% if the second neighbours' own force constants come from the strain alone.", "The pure crystal's band gap closes, or nearly so, at Γ in PBEsol. The supercells' k-points avoid Γ, and have a gap.", "The pure crystal's own force constants and scattering rates were calculated once beforehand, in 258 core-hours, which the runs below leave out.", "VASP prints its BRMIX warning once in a charged cell's first, rough run, since that starts from neutral atoms' density. That one is harmless."]}, "run_times": ["r²SCAN relaxation in VASP, 3 runs (64 to 216 atoms): 521 to 2,336 s each on 32 vCPUs (AMD EPYC, Intel Xeon).", "r²SCAN relaxation in VASP (64 atoms): 315 s on 16 vCPUs (AMD EPYC).", "r²SCAN force constants in VASP (64 atoms): 850 s on 16 vCPUs (Intel Xeon).", "the change in the force constants, and the supercell's stability, 4 runs: 1 to 2 s each on 4 vCPUs (AMD EPYC, Intel Xeon).", "r²SCAN force constants in VASP, 2 runs (216 atoms): 1,675 to 1,688 s each on 32 vCPUs (AMD EPYC, Intel Xeon).", "the T-matrix, and the Boltzmann equation in phono3py, 3 runs: 280 to 336 s each on 16 vCPUs (AMD EPYC, Intel Xeon).", "the scattering's phase shifts, for any resonances, 3 runs: 71 to 92 s each on 16 vCPUs (AMD EPYC, Intel Xeon).", "HSE06 relaxation in VASP (64 atoms): 669 s on 16 vCPUs (Intel Xeon).", "HSE06 force constants in VASP (64 atoms): 1,433 s on 16 vCPUs (AMD EPYC).", "PBEsol relaxation in VASP (64 atoms): 116 s on 16 vCPUs (AMD EPYC).", "PBEsol force constants in VASP (64 atoms): 251 s on 16 vCPUs (Intel Xeon)."]}